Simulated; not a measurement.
{"formula": "RbCoCl3", "space_group": "P6_3/mmc", "property": "shifts of the vibrations at Γ with pressure", "method": {"name": "harmonic modes at Γ, from force constants by displacements in r²SCAN+U+rVV10, in cells with 2% less and more volume, with the shape and atoms relaxed, in the same magnetic order", "program": "The DFT code, with our own scripts for the modes and their slopes", "known_error": "We haven't tested a magnet's slopes against measurement, but in 14 insulators without moments, half of 62 measured slopes, all under 10 cm⁻¹ per GPa, were met within 0.4."}, "notes": ["A Grüneisen parameter is −d ln ν/d ln V, and a slope is that times the frequency over the bulk modulus, both at zero pressure and 0 K.", "Under 50 cm⁻¹ neither a Grüneisen parameter nor a slope counts as a value, since a small error in the forces can change them much.", "In our tests, two codes' Grüneisen parameters differed by up to 0.15 for lines above 170 cm⁻¹, and mostly by up to 0.4 for those from 90 to 150, and none under 90 was compared. For a line near 90 cm⁻¹ that pressure softens fast, they were −5.9 and −4.4.", "Polar modes are taken at their transverse frequencies.", "The magnetic order lowers the symmetry, and so splits some lines. Their means are given.", "The remaining notes are on the crystal's structure and ground state.", "In our tests on five chlorides and bromides, the gap in r²SCAN with a U was up to 1.5 eV too narrow.", "r²SCAN+U+rVV10 can choose the wrong magnetic order, or give one to a crystal that really has none."], "caution": "Some of these results are doubtful; see the notes after them.", "structure": {"cell": {"a": 6.951, "c": 5.897}, "sites": [["Rb", "2c", "1/3", "2/3", 0.25], ["Co", "2a", 0, 0, 0], ["Cl", "6h", 0.8378, 0.6756, 0.25]], "relaxed_in": "r²SCAN+U+rVV10 (U = 2.3 eV on Co)", "starting_structure": "a calculated one from the Materials Project"}, "values": {"highest_mode_slope_cm-1_per_GPa": 10.7, "highest_mode_gruneisen_parameter": 0.89, "least_gruneisen_parameter_of_modes_from_50_cm-1": 0.3, "modes": [{"frequency_cm-1": 49, "symmetry": "B1g", "allowed_in": "neither Raman nor infrared", "gruneisen_parameter": null, "slope_cm-1_per_GPa": null, "kinetic_energy_and_motion": "Rb 100%"}, {"frequency_cm-1": 51, "symmetry": "A2u", "allowed_in": "infrared", "gruneisen_parameter": 4.6, "slope_cm-1_per_GPa": 9.9, "kinetic_energy_and_motion": "Rb 66%, Cl 20%"}, {"frequency_cm-1": 55, "symmetry": "A2g", "allowed_in": "neither Raman nor infrared", "gruneisen_parameter": 3.4, "slope_cm-1_per_GPa": 7.8, "kinetic_energy_and_motion": "Cl 100%"}, {"frequency_cm-1": 62, "symmetry": "E2g", "allowed_in": "Raman", "gruneisen_parameter": 2.2, "slope_cm-1_per_GPa": 5.7, "kinetic_energy_and_motion": "Rb 95%"}, {"frequency_cm-1": 74, "symmetry": "E1u", "allowed_in": "infrared", "gruneisen_parameter": 3.0, "slope_cm-1_per_GPa": 9.3, "kinetic_energy_and_motion": "Rb 65%, Cl 22%"}, {"frequency_cm-1": 116, "symmetry": "E2u", "allowed_in": "neither Raman nor infrared", "gruneisen_parameter": 0.3, "slope_cm-1_per_GPa": 1.4, "kinetic_energy_and_motion": "Co 75%, Cl 25%"}, {"frequency_cm-1": 123, "symmetry": "E1g", "allowed_in": "Raman", "gruneisen_parameter": 1.3, "slope_cm-1_per_GPa": 6.6, "kinetic_energy_and_motion": "Cl 100%"}, {"frequency_cm-1": 128, "symmetry": "B1u", "allowed_in": "neither Raman nor infrared", "gruneisen_parameter": 1.3, "slope_cm-1_per_GPa": 6.9, "kinetic_energy_and_motion": "Cl 100%"}, {"frequency_cm-1": 131, "symmetry": "E2g", "allowed_in": "Raman", "gruneisen_parameter": 1.5, "slope_cm-1_per_GPa": 8.4, "kinetic_energy_and_motion": "Cl 95%"}, {"frequency_cm-1": 162, "symmetry": "A2u", "allowed_in": "infrared", "gruneisen_parameter": 1.1, "slope_cm-1_per_GPa": 7.2, "kinetic_energy_and_motion": "Co 63%, Cl 37%; stretches Co–Cl"}, {"frequency_cm-1": 167, "symmetry": "E1u", "allowed_in": "infrared", "gruneisen_parameter": 0.7, "slope_cm-1_per_GPa": 5.2, "kinetic_energy_and_motion": "Cl 85%"}, {"frequency_cm-1": 188, "symmetry": "B2u", "allowed_in": "neither Raman nor infrared", "gruneisen_parameter": 0.51, "slope_cm-1_per_GPa": 4.0, "kinetic_energy_and_motion": "Co 64%, Cl 36%"}, {"frequency_cm-1": 192, "symmetry": "E2g", "allowed_in": "Raman", "gruneisen_parameter": 0.93, "slope_cm-1_per_GPa": 7.5, "kinetic_energy_and_motion": "Cl 100%; stretches Co–Cl"}, {"frequency_cm-1": 200, "symmetry": "E2u", "allowed_in": "neither Raman nor infrared", "gruneisen_parameter": 1.02, "slope_cm-1_per_GPa": 8.6, "kinetic_energy_and_motion": "Cl 75%, Co 25%; stretches Co–Cl"}, {"frequency_cm-1": 228, "symmetry": "B1g", "allowed_in": "neither Raman nor infrared", "gruneisen_parameter": 0.68, "slope_cm-1_per_GPa": 6.6, "kinetic_energy_and_motion": "Cl 100%"}, {"frequency_cm-1": 254, "symmetry": "E1u", "allowed_in": "infrared", "gruneisen_parameter": 0.73, "slope_cm-1_per_GPa": 7.8, "kinetic_energy_and_motion": "Cl 51%, Co 49%; stretches Co–Cl"}, {"frequency_cm-1": 278, "symmetry": "A1g", "allowed_in": "Raman", "gruneisen_parameter": 0.8, "slope_cm-1_per_GPa": 9.4, "kinetic_energy_and_motion": "Cl 100%; stretches Co–Cl"}, {"frequency_cm-1": 287, "symmetry": "B2u", "allowed_in": "neither Raman nor infrared", "gruneisen_parameter": 0.89, "slope_cm-1_per_GPa": 10.7, "kinetic_energy_and_motion": "Cl 64%, Co 36%; stretches Co–Cl"}], "bulk_modulus_GPa": 24, "percent_change_of_axes_for_1_percent_of_volume": {"a": 0.37, "c": 0.27}}, "ground_state": {"method": "r²SCAN+U+rVV10", "program": "dft", "energy_above_hull_meV_per_atom": 0, "magnetic_order": "antiferromagnetic"}, "notes_on_the_results": {"notes": ["In its harmonic spectrum, by frozen waves, a mode at Γ or on the zone's boundary is too soft, beside the calculation's noise, to be sure of its frequency or that it's real."]}, "run_times": {"this_property": ["r²SCAN+U+rVV10 relaxation in a fixed cell, 6 runs (20 atoms, 80 k-points, spin-polarised): from 30 s (2 steps) to 81 s (3 steps) on 16 vCPUs, summing to 5.0 min.", "r²SCAN+U+rVV10 finite-difference Γ-point phonons with their ground state, 3 runs (20 atoms, 36 k-points, spin-polarised): 7.8 to 11 min each on 16 vCPUs (Intel Xeon), summing to 29 min.", "Together these used 8.9 vCPU-hours."]}}